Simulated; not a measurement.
{"formula": "AgCu2PS4", "space_group": "I-42m", "property": "point defect", "of": {"defect": "Cu vacancy"}, "method": {"name": "r²SCAN supercell at one k-point, searched from several starting structures in PBEsol, corrected for its size, and set against HSE06's band edges", "program": "VASP 6.6.1, with our DFT code for the band edges and the permittivity, and pydefect 0.10.1 for the correction"}, "notes": ["Charges from +1 to −1 were calculated, in a supercell of 48 atoms whose images lie 10.0 Å apart. There, at one mean-value k-point, away from Γ, VASP relaxed six defect structures with PBEsol, and then, with r²SCAN, the best at each charge that the defect held. A relaxation stops, often at its first step in the second functional, once it is predicted to gain under 4 meV more in the first or 8 meV in the second, and that gain is counted. One that runs out of steps may have up to 50 meV left. The size correction (after Kumagai and Oba) uses a static permittivity of 9.8 to 10.0 by axis.", "The remaining notes are on the crystal's structure and ground state.", "r²SCAN puts Cu's and Ag's filled d levels too high, so such a compound's gap is typically 0.6 to 1.1 eV too narrow, and can close."], "caution": "Some of these results are doubtful; see the notes after them.", "structure": {"cell": {"a": 5.503, "c": 9.73}, "sites": [["Ag", "2a", 0, 0, 0], ["Cu", "4d", 0, 0.5, 0.25], ["P", "2b", 0, 0, 0.5], ["S", "8i", 0.2139, 0.2139, 0.3722]], "relaxed_in": "r²SCAN", "starting_structure": "a calculated one from the Alexandria database"}, "values": {"host_band_gap_eV": 2.53, "stable_charges": [0, -1], "transition_levels": [{"charges": "0/-1", "above_valence_band_eV": 0.1, "below_conduction_band_eV": 2.43, "kind": "shallow acceptor"}], "formation_energy_with_fermi_level_at_valence_band_top_eV": {"0": 0.57, "-1": 0.67}, "formation_energy_with_fermi_level_in_mid_gap_eV": -0.6, "growth_for_these_energies": {"favours_the_defect": "most", "chemical_potentials_from_elements_at_0_K_eV": {"Cu": -0.7}, "in_equilibrium_with": ["solid Cu₃PS₄ from the Materials Project", "solid Cu₂PS₄ from Alexandria"]}, "opposite_growth": {"chemical_potentials_from_elements_at_0_K_eV": {"Cu": -0.28}, "in_equilibrium_with": ["elemental Ag", "solid Ag₃PS₄ from the Materials Project", "solid Cu₃PS₄ from the Materials Project"], "adds_to_formation_energy_eV": 0.42}}, "ground_state": {"method": "r²SCAN", "program": "our DFT code", "energy_above_hull_meV_per_atom": 0, "magnetic_order": "none"}, "notes_on_the_results": {"notes": ["Aligned by the mean electrostatic potential, HSE06's valence-band top lies 0.70 eV below r²SCAN's, and its conduction-band bottom 0.19 eV above r²SCAN's, whose gap is 1.64 eV with the supercell's settings. Unless it is said below, a deep level stays put while those edges move, so its depth changes by that edge's shift.", "The level (0/−1) is shallow: no deeper state of its hole was found by a search that began in PBEsol, and a hydrogen-like model with a calculated band mass of 0.76 free-electron masses binds it by roughly 0.1 eV.", "At a charge of −1, its 4 nearest S (at first 2.30 Å away) move about 0.05 Å inwards.", "With the Fermi level less than 1.86 eV below the conduction-band bottom its energy is below zero, so it would form until it had pushed the Fermi level back.", "HSE06 often makes so wide a gap too narrow, by a few tenths of an eV or, in the widest, by over 2 eV, so levels may lie further from one edge or both than is given, and one just inside the true gap may be missed. The edges' error also passes into the formation energies of charged states, and of those with a shallow or localised carrier.", "Another form of this crystal is 2 meV per atom lower, so this one may be unstable to a distortion that this supercell can't hold."], "on_the_method": {"known_error": "This sort of defect wasn't checked systematically, but donors' levels deeper than 0.1 eV were 0.4 eV from measured ones on average, and anion vacancies' 0.6 eV; formation energies were 0.5 eV off for Schottky and Frenkel pairs, nearly all in halides, and a like calculation of neutral oxygen vacancies was 0.8 eV off."}}, "run_times": {"this_property": ["Our DFT code, r²SCAN single point (8 atoms, 75 k-points): 4 s on 4 vCPUs (AMD EPYC).", "Our DFT code, HSE06 single point with band energies (8 atoms, 75 k-points, bands at 3 k-points): 39 s on 16 vCPUs (AMD EPYC).", "Our DFT code, r²SCAN single point with band energies (8 atoms, 147 k-points, bands at 4 k-points): 10 s on 4 vCPUs (AMD EPYC).", "Our DFT code, r²SCAN DFPT Γ-point phonons, permittivity and Born charges with their ground state (8 atoms, 5×5×5 k-mesh, further k-points of its own for the field's response): 34 s on 16 vCPUs (AMD EPYC).", "pydefect, finite-size charge corrections, 5 runs: 2 s each on 4 vCPUs, summing to 10 s.", "Its runs, timed or not, include those on the perfect crystal, and any on an element, but not those behind its hull of competing phases."]}}